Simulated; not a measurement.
{"formula": "Ba3SiO5", "space_group": "I4/mcm", "property": "phonon spectrum", "method": {"name": "harmonic phonons by finite displacements in r²SCAN", "program": "The DFT code for the forces and phonopy 4.13 for the interpolation, with our own scripts for the force constants and sums", "known_error": "In our tests of r²SCAN on insulators without moments, the highest optical frequency at Γ, without any longitudinal shift, was typically 1.3% from the measured one (91 crystals) and the entropy at 298 K 1.2% (62), with nine in ten within about 6 and 4%, but one soft polar mode was 30% too low."}, "notes": ["The force constants are from frozen waves at 4 distinct wavevectors, on a superlattice that is at least 14 Å across.", "The LO–TO splitting is from Born charges and ε∞ found by perturbation theory with r²SCAN.", "The optical frequencies at Γ are without the shift of the longitudinal modes.", "The sums over the modes are given whether or not the crystal survives to each temperature, and leave out anharmonicity and thermal expansion.", "An instability between the calculated wavevectors could be missed, as could a weak one to a uniform strain.", "The Debye temperature is that of a Debye spectrum with the same mean frequency, and can lie far from the usual one, which rests on the sound waves.", "The dispersion's lines are in the reciprocal axes of the conventional cell, and run from Γ up to the wave that doubles the primitive cell. A point with * is interpolated, which is least sure for the lowest branches, and can make a real mode imaginary. At ζ = 0 the longitudinal modes have their shift for that direction.", "Wavevectors q are in the reciprocal axes of the conventional cell.", "The remaining notes are on the crystal's structure and ground state.", "The gap in r²SCAN is typically 20 to 30% too narrow, by our tests."], "values": {"has_imaginary_modes": false, "highest_frequency_cm-1": 955, "optical_frequencies_at_gamma_cm-1": [43, 43, 62, 73, 73, 79, 85, 91, 91, 96, 105, 105, 118, 118, 121, 128, 128, 130, 140, 140, 141, 141, 165, 174, 186, 197, 197, 203, 227, 247, 247, 320, 339, 339, 340, 381, 399, 486, 486, 493, 493, 495, 518, 820, 821, 875, 875, 877, 877, 892, 899], "highest_longitudinal_frequency_at_gamma_cm-1": 953, "frequencies_at_zone_boundary_cm-1": {"q = (0, 0, 1)": [38, 65, 65, 69, 69, 74, 74, 78, 82, 91, 94, 100, 100, 111, 111, 116, 118, 128, 128, 131, 136, 136, 143, 143, 155, 158, 196, 200, 200, 210, 247, 248, 248, 277, 318, 354, 355, 355, 361, 410, 478, 478, 485, 485, 496, 503, 822, 829, 864, 864, 894, 894, 897, 955], "q = (1/2, 0, 1/2)": [48, 48, 59, 59, 74, 74, 79, 79, 90, 90, 98, 98, 105, 105, 108, 108, 127, 127, 134, 134, 143, 143, 147, 147, 163, 163, 173, 173, 205, 205, 229, 229, 303, 303, 329, 329, 339, 339, 371, 371, 485, 485, 498, 498, 506, 506, 822, 822, 872, 872, 890, 890, 915, 915], "q = (1/2, 1/2, 0)": [52, 54, 55, 66, 67, 69, 84, 85, 88, 88, 91, 91, 107, 108, 115, 119, 125, 129, 131, 132, 133, 134, 135, 135, 173, 176, 182, 189, 198, 203, 227, 238, 258, 280, 320, 325, 336, 354, 357, 399, 477, 490, 496, 501, 501, 518, 821, 823, 864, 877, 884, 895, 912, 918]}, "dispersion_cm-1": {"(ζ, 0, 0)": {"ζ = 0": [0, 0, 0, 43, 43, 62, 73, 78, 79, 85, 91, 91, 96, 105, 105, 118, 118, 121, 128, 130, 131, 140, 140, 141, 165, 174, 186, 197, 197, 203, 203, 227, 247, 320, 320, 339, 340, 364, 381, 399, 486, 486, 493, 495, 509, 518, 820, 821, 875, 877, 877, 892, 899, 923], "ζ = 1/2*": [52, 55, 56, 62, 70, 71, 81, 83, 86, 93, 95, 102, 103, 104, 105, 112, 113, 129, 132, 134, 144, 144, 146, 153, 155, 160, 169, 189, 191, 197, 211, 261, 301, 306, 320, 332, 339, 339, 368, 388, 479, 488, 492, 498, 502, 512, 821, 824, 869, 876, 886, 895, 908, 919], "ζ = 1": [38, 65, 65, 69, 69, 74, 74, 78, 82, 91, 94, 100, 100, 111, 111, 116, 118, 128, 128, 131, 136, 136, 143, 143, 155, 158, 196, 200, 200, 210, 247, 248, 248, 277, 318, 354, 355, 355, 361, 410, 478, 478, 485, 485, 496, 503, 822, 829, 864, 864, 894, 894, 897, 955]}, "(ζ, ζ, 0)": {"ζ = 0": [0, 0, 0, 43, 43, 62, 73, 78, 79, 85, 91, 91, 96, 105, 105, 118, 118, 121, 128, 130, 131, 140, 140, 141, 165, 174, 186, 197, 197, 203, 203, 227, 247, 320, 320, 339, 340, 364, 381, 399, 486, 486, 493, 495, 509, 518, 820, 821, 875, 877, 877, 892, 899, 923], "ζ = 1/4*": [36, 45, 48, 52, 67, 67, 74, 81, 86, 88, 89, 96, 100, 106, 110, 117, 120, 124, 126, 136, 137, 138, 139, 148, 157, 174, 181, 186, 198, 200, 223, 245, 247, 303, 322, 336, 349, 353, 357, 398, 480, 491, 494, 497, 503, 522, 821, 821, 870, 876, 880, 893, 904, 921], "ζ = 1/2": [52, 54, 55, 66, 67, 69, 84, 85, 88, 88, 91, 91, 107, 108, 115, 119, 125, 129, 131, 132, 133, 134, 135, 135, 173, 176, 182, 189, 198, 203, 227, 238, 258, 280, 320, 325, 336, 354, 357, 399, 477, 490, 496, 501, 501, 518, 821, 823, 864, 877, 884, 895, 912, 918]}, "(0, 0, ζ)": {"ζ = 0": [0, 0, 0, 43, 43, 62, 73, 73, 79, 91, 91, 96, 105, 105, 114, 118, 118, 121, 128, 128, 130, 140, 140, 141, 141, 174, 186, 197, 197, 203, 227, 247, 247, 314, 320, 339, 339, 340, 381, 399, 486, 486, 493, 493, 509, 518, 820, 821, 875, 875, 877, 877, 899, 953], "ζ = 1/2*": [42, 42, 59, 59, 67, 71, 76, 76, 78, 94, 94, 95, 95, 101, 113, 113, 122, 126, 129, 129, 137, 137, 144, 144, 145, 171, 199, 199, 200, 210, 215, 247, 247, 297, 319, 346, 347, 347, 370, 405, 484, 484, 487, 487, 506, 507, 821, 825, 867, 867, 888, 888, 898, 954], "ζ = 1": [38, 65, 65, 69, 69, 74, 74, 78, 82, 91, 94, 100, 100, 111, 111, 116, 118, 128, 128, 131, 136, 136, 143, 143, 155, 158, 196, 200, 200, 210, 247, 248, 248, 277, 318, 354, 355, 355, 361, 410, 478, 478, 485, 485, 496, 503, 822, 829, 864, 864, 894, 894, 897, 955]}}, "density_of_states": {"bin_width_cm-1": 50, "percent_of_modes": [2, 20, 22, 9, 5, 3, 8, 4, 0, 7, 4, 0, 0, 0, 0, 0, 4, 8, 3, 0]}, "mean_frequency_cm-1": 307, "mean_frequency_by_element_cm-1": {"Ba": 100, "Si": 580, "O": 377}, "debye_temperature_of_the_mean_frequency_K": 590, "widest_gap_cm-1": 298, "branch_groups": [{"branches": 40, "range_cm-1": [0, 410], "kinetic_energy_percent": {"O": 51, "Ba": 45}}, {"branches": 6, "range_cm-1": [477, 522], "kinetic_energy_percent": {"O": 75, "Si": 24}}, {"branches": 2, "range_cm-1": [820, 829], "kinetic_energy_percent": {"O": 100}}, {"branches": 6, "range_cm-1": [864, 955], "kinetic_energy_percent": {"O": 55, "Si": 45}}], "zero_point_energy_meV_per_atom": 57.2, "vibrational_free_energy_meV_per_atom": {"50 K": 57, "100 K": 53, "200 K": 37, "298 K": 13, "600 K": -99, "1000 K": -304}, "vibrational_entropy_J_per_K_mol_atoms": {"50 K": 3.4, "100 K": 9.8, "200 K": 20.1, "298 K": 27.6, "600 K": 42.8, "1000 K": 55.0}, "isochoric_heat_capacity_J_per_K_mol_atoms": {"50 K": 6.4, "100 K": 12.1, "200 K": 17.4, "298 K": 20.0, "600 K": 23.2, "1000 K": 24.3}, "isochoric_specific_heat_at_298_K_J_per_g_K": 0.347, "mean_on_site_force_constant_N_per_m": {"Ba": 99, "Si": 716, "O": 197}, "rms_displacement_along_one_axis_at_298_K_Å": {"Ba": 0.093, "Si": 0.076, "O": 0.118}, "rms_displacement_along_one_axis_at_0_K_Å": {"Ba": 0.038, "Si": 0.043, "O": 0.067}, "rms_displacement_by_axis_at_298_K_Å": {"Ba": {"c": 0.094, "perpendicular to c": 0.093}, "Si": {"c": 0.067, "perpendicular to c": 0.08}, "O": {"c": 0.115, "perpendicular to c": 0.12}}}, "structure": {"cell": {"a": 7.299, "c": 11.273}, "sites": [["Ba", "4a", 0, 0, 0.25], ["Ba", "8h", 0.1824, 0.6824, 0], ["Si", "4b", 0, 0.5, 0.25], ["O", "4c", 0, 0, 0], ["O", "16l", 0.1272, 0.6272, 0.3373]], "relaxed_in": "r²SCAN", "starting_structure": "a measured one from the Crystallography Open Database"}, "ground_state": {"method": "r²SCAN", "program": "dft", "energy_above_hull_meV_per_atom": 0, "magnetic_order": "none"}, "notes_on_the_results": {"notes": ["The zone's boundary is listed only where a wave doubles the cell. The softest mode there has 100% of its kinetic energy on O. O moves furthest."]}, "run_times": {"this_property": ["r²SCAN single point (18 atoms, 4×4×4 k-mesh): 17 s on 4 vCPUs (AMD EPYC).", "r²SCAN single point, 41 runs: from 8 s (18 atoms, 4×4×4 k-mesh) to 36 s (36 atoms, 32 k-points) on 16 vCPUs (AMD EPYC), summing to 14 min.", "r²SCAN DFPT permittivity and Born charges with their ground state (18 atoms, 32 k-points, further k-points of its own for the field's response): 11 s on 16 vCPUs (AMD EPYC).", "phonopy, phonon spectrum and thermal properties from given force constants (18 atoms): 4 s on 4 vCPUs (AMD EPYC).", "phonopy, phonon density of states from given force constants (18 atoms): 3 s on 4 vCPUs (AMD EPYC).", "phonopy, phonon dispersion from given force constants (18 atoms): 2 s on 4 vCPUs (AMD EPYC).", "Together these used 3.8 vCPU-hours."]}}